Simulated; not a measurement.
{"fragment": "CH3C(CH2)O", "formula": "C3H5O", "face": "Ru(0001)", "about": "Part of a network of reactions for the thermal atomic layer deposition of Ru on itself. The slab was cut from the crystal at rev-vdW-DF2's lattice (a = 2.711, c = 4.276 Å), and is 6.4 Å thick, with its lowest 50% of atoms held. In rev-vdW-DF2's tests of this slab with Cl, CO and an adatom, a finer k-mesh than the energies' moved an energy of adsorption by up to 0.01 eV (0.5%), a wider cell (where the site was the same) by 0.01 eV (0.6%), and more held layers by 0.07 eV (3.3%), where the percentages are of those energies' mean size.", "method": "Plane-wave PAW DFT. rev-vdW-DF2 made the structures and vibrations, from starts that learned potentials proposed, and r²SCAN+rVV10, optB88-vdW and RPBE are single points on those structures. optB88-vdW is close kin to rev-vdW-DF2, so their agreement shows little, and RPBE has no dispersion, so it binds large fragments too weakly. A star marks what is adsorbed. Each fragment is alone in its cell on a clean face, where a film that grows is crowded and rough. Energies are electronic, with no zero-point energy unless they say so. The slab is Ru64, with its lowest 32 atoms held, in a cell of 1.02 nm² by 25 Å, with a dipole correction. Its k-mesh is 2×2 shifted for structures and 3×3 shifted for energies, which are extrapolated from a Gaussian smearing of 0.2 eV. Each energy had a search for lower electronic states. rev-vdW-DF2's also tested for a magnet, and the other methods have spin only where it found one. Free molecules and solids were relaxed in rev-vdW-DF2 too, in cells and meshes of their own, and each method has one cutoff for them and the slab. Atoms count as bonded within 1.22 times the sum of their covalent radii plus 0.1 Å, and hollows of different stacking aren't told apart. Wavenumbers are with the slab held still, so by the reduced mass the stretch of a bond to one of its atoms is too low, by up to about half where that atom is much the lighter.", "search": "The learned potential PET-MAD relaxed 112 starts, which were made by docking it at random sites. It then tried 64 changes to the lowest. Another learned potential relaxed 144 more starts. DFT relaxed 5 of the proposed structures.", "known_errors": ["Against 9 binding energies of H, O and small molecules on Ru, Rh and Ir, derived from measurements, the mean absolute error was 0.33 eV (29% of the mean size) in rev-vdW-DF2, 0.49 (43%) in r²SCAN+rVV10, 0.33 (29%) in optB88-vdW and 0.29 (25%) in RPBE. In rev-vdW-DF2, all of them were too strong. RPBE's error is mostly that of NH₃ and two alkanes, which it binds too weakly or not at all. In rev-vdW-DF2, 7 differences between them of over 0.2 eV (0.61 on average) were 25% off, and 100% had the right sign. So rev-vdW-DF2 missed our pass mark (0.2 eV and 25%, with differences under 50% off and 85% right in sign). Trends between faces are barely tested. No measured case had a halogen, a precursor or a large ligand, or was on Mo or a compound.", "A random 75 early fragments were searched again, about three times as hard and from another seed. In rev-vdW-DF2 that found a state over 0.1 eV lower (3% of a mean formation energy) in 6 of them, by at most 0.8 eV. The larger ones among them had had about 50 to 65 starts on PET-MAD, where later ones have 112."], "formation_energy_eV": {"reaction": "3 CH4(g) + H2O(g) → CH3C(CH2)O* + 4.5 H2(g)", "rev-vdW-DF2": 1.78, "r²SCAN+rVV10": 1.91, "optB88-vdW": 1.8, "RPBE": 3.38, "range": "1.60 eV, 72% of their mean size (0.13 eV without RPBE)", "signs": "agree"}, "in_rev-vdW-DF2": {"bonded": "C to 2 Ru; C to 1 Ru; O to 2 Ru", "bonds_to_the_slab_Å": {"C1–Ru(s)": [2.22, 2.41], "C4–Ru(s)": [2.23], "O9–Ru(s)": [2.16, 2.3]}, "own_bonds_Å": {"C1–H2": 1.14, "C1–H3": 1.09, "C1–C4": 1.45, "C4–C5": 1.5, "C5–H6": 1.1, "C5–H7": 1.1, "C5–H8": 1.1, "C4–O9": 1.36}, "bader_charge_e": -0.58, "bader_charges_e": {"C1": -0.23, "H2": 0.03, "H3": 0.05, "C4": 0.49, "C5": 0.03, "H6": 0.02, "H7": 0.02, "H8": 0.03, "O9": -1.02}, "work_function_eV": {"clean": 5.3, "with_it": 4.66}, "d_band_centre_of_the_bonded_atoms_when_clean_eV": -1.46, "largest_move_of_a_slab_atom_Å": 0.07, "wavenumbers_cm-1": "90 113 168 197 209 272 332 443 477 532 719 785 951 961 982 1022 1194 1231 1343 1353 1410 1423 2555 2919 2981 3028 3032", "poses_and_their_eV_above_it_on_the_structures_mesh": [["C to 2 Ru; C to 1 Ru; O to 2 Ru", 0.0], ["C to 2 Ru; H to 1 Ru; C to 1 Ru; O to 1 Ru", 0.03], ["C to 2 Ru; H to 1 Ru; C to 1 Ru; O to 1 Ru", 0.06]], "structure_Å": "C1 0.00 0.00 1.92; H2 -0.96 0.60 1.99; H3 0.81 0.46 2.49; C4 -0.18 -1.42 2.11; C5 0.67 -2.18 3.10; H6 1.68 -1.76 3.17; H7 0.74 -3.24 2.81; H8 0.19 -2.13 4.09; O9 -1.36 -2.01 1.80; Ru(s) 0.55 -1.04 0.04; Ru(s) -0.85 1.25 0.03; Ru(s) -0.88 -3.40 0.03; Ru(s) -2.22 -1.16 0.01"}, "run_times": ["a search for a fragment's poses with the learned potential PET-MAD (73 atoms): 377 s on 16 vCPUs (AMD EPYC).", "relaxations with a learned potential, and not DFT (73 atoms): 15 s on one shared H100.", "rev-vdW-DF2 relaxation of a slab, 6 runs (64 to 73 atoms): 29 to 329 s each on 16 vCPUs (AMD EPYC, Intel Xeon).", "rev-vdW-DF2 single point on a slab, with a search for lower electronic states, 4 runs (64 to 73 atoms): 18 to 399 s each on 16 vCPUs (AMD EPYC).", "r²SCAN+rVV10 single point on a slab, with a search for lower electronic states, 2 runs (64 to 73 atoms): 115 to 216 s each on 16 vCPUs (AMD EPYC).", "optB88-vdW single point on a slab, with a search for lower electronic states, 2 runs (64 to 73 atoms): 35 to 67 s each on 16 vCPUs (AMD EPYC).", "RPBE single point on a slab, with a search for lower electronic states, 2 runs (64 to 73 atoms): 31 to 54 s each on 16 vCPUs (AMD EPYC).", "rev-vdW-DF2 force constants of an adsorbate by finite differences in the DFT code, 2 runs (73 atoms): 490 to 571 s each on 16 vCPUs (AMD EPYC)."]}